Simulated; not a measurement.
{"formula": "TlNi2IrO6", "space_group": "R3", "property": "Bader charges", "method": {"name": "r²SCAN+U (U = 2.4 eV on Ni), with Bader's analysis of the density", "program": "our DFT code", "known_error": "In our tests on over 100 crystals, our DFT code's and VASP's mean charges of an element differed by 0.01 e in the median, and by about 0.3 e at most, in perchlorates, where our DFT code's match a calculation with all the electrons."}, "notes": ["A Bader charge is not an oxidation state: in a salt it's usually smaller, and in an alloy it also counts how the atoms share the space.", "Our own script averages the atoms' charges, and gives any maximum of the density on a bond between two like atoms of a non-metal or metalloid to those atoms.", "Electrons between the atoms, as in an electride, count as an atom's unless the density has a maximum there.", "The values leave out spin–orbit coupling.", "The remaining notes are on the crystal's structure and ground state.", "The magnetic orders were compared without spin–orbit coupling, which is strong on Ir, and can change which is lowest.", "r²SCAN+U can choose the wrong magnetic order, or give one to a crystal that really has none."], "caution": "The crystal's structure or ground state is in some doubt; see the notes after the results.", "structure": {"cell": {"a": 5.266, "c": 13.99}, "sites": [["Tl", "3a", 0, 0, 0], ["Ni", "3a", 0, 0, 0.2132], ["Ni", "3a", 0, 0, 0.728], ["Ir", "3a", 0, 0, 0.5242], ["O", "9b", 0.0022, 0.3449, 0.7928], ["O", "9b", 0.0724, 0.7085, 0.2835]], "relaxed_in": "r²SCAN+U (U = 2.4 eV on Ni)", "starting_structure": "a calculated one from the Alexandria database"}, "values": {"mean_charges_e": {"Tl": 1.55, "Ni": 1.35, "Ir": 2.02, "O": -1.05}, "mean_basin_volumes_Å3": {"Tl": 15.8, "Ni": 8.8, "Ir": 11.6, "O": 11.2}}, "ground_state": {"method": "r²SCAN+U", "program": "our DFT code", "energy_above_hull_meV_per_atom": 84, "magnetic_order": "ferrimagnetic"}, "notes_on_the_results": {"notes": ["The remaining notes are on the crystal's structure and ground state.", "The Ir ions lie on a symmetry axis and, by a rough count from the net moment, may have their d level partly filled, and no run started from a Jahn–Teller distortion that alternates from ion to ion. So r²SCAN+U could have missed a gap that needs such a distortion, or an order of the orbitals or charges.", "The crystal comes out as a metal with its U, which suits insulators: a U favours moments, and an order of charges or orbitals that would open a gap can be missed."]}, "run_times": {"this_property": ["Our DFT code, r²SCAN+U single point with Bader charges (10 atoms, 800 k-points, spin-polarised): 37 s on 16 vCPUs (AMD EPYC)."]}}